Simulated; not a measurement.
{"fragment": "(CH3)3CN", "formula": "C4H9N", "face": "β-Mo₂N(001)", "about": "Part of a network of reactions for the thermal atomic layer deposition of Mo2N on itself. The slab was cut from the crystal at rev-vdW-DF2's lattice (a = 4.244, c = 7.987 Å), and is 10.3 Å thick, with its lowest 67% of atoms held and Mo and N outermost. In rev-vdW-DF2 it had the lowest surface energy of 12 endings with the film's own formula, of 8 low-index faces that aren't polar, each in its smallest cell. In rev-vdW-DF2's tests of this slab with Cl, CO and an adatom, a finer k-mesh than the energies' moved an energy of adsorption by up to 0.03 eV (1.3%), a wider cell (where the site was the same) by 0.01 eV (0.4%), and more held layers by 0.01 eV (0.6%), where the percentages are of those energies' mean size. In rev-vdW-DF2 3.5% of the bulk crystal's phonon modes are imaginary, down to 125i cm⁻¹, so it may distort, though this slab didn't. By that functional's static energies this ending would take up more N wherever the film is stable, so a lone fragment here binds to a face that would probably be partly covered. Vibrations are taken on a rigid slab, so by the reduced mass the stretch of a bond to one of its N, other than H's, can be a quarter or more too low. The film is taken to be this form of the crystal, though it may grow in another, or be amorphous.", "method": "Plane-wave PAW DFT. rev-vdW-DF2 made the structures and vibrations, from starts that learned potentials proposed, and r²SCAN+rVV10, optB88-vdW and RPBE are single points on those structures. optB88-vdW is close kin to rev-vdW-DF2, so their agreement shows little, and RPBE has no dispersion, so it binds large fragments too weakly. A star marks what is adsorbed. Each fragment is alone in its cell on a clean face, where a film that grows is crowded and rough. Energies are electronic, with no zero-point energy unless they say so. The slab is Mo72N36, with its lowest 72 atoms held, in a cell of 1.08 nm² by 27.5 Å, with a dipole correction. Its k-mesh is 2×2 shifted for structures and 3×3 shifted for energies, which are extrapolated from a Gaussian smearing of 0.2 eV. Each energy had a search for lower electronic states. rev-vdW-DF2's also tested for a magnet, and the other methods have spin only where it found one. Free molecules and solids were relaxed in rev-vdW-DF2 too, in cells and meshes of their own, and each method has one cutoff for them and the slab. Atoms count as bonded within 1.22 times the sum of their covalent radii plus 0.1 Å, and hollows of different stacking aren't told apart. Wavenumbers are with the slab held still, so by the reduced mass the stretch of a bond to one of its atoms is too low, by up to about half where that atom is much the lighter.", "search": "The learned potential PET-MAD relaxed 112 starts, which were made by docking it at random sites. It then tried 96 changes to the lowest. Another learned potential relaxed 144 more starts. DFT relaxed 3 of the proposed structures.", "known_errors": ["Against 9 binding energies of H, O and small molecules on Ru, Rh and Ir, derived from measurements, the mean absolute error was 0.33 eV (29% of the mean size) in rev-vdW-DF2, 0.49 (43%) in r²SCAN+rVV10, 0.33 (29%) in optB88-vdW and 0.29 (25%) in RPBE. In rev-vdW-DF2, all of them were too strong. RPBE's error is mostly that of NH₃ and two alkanes, which it binds too weakly or not at all. In rev-vdW-DF2, 7 differences between them of over 0.2 eV (0.61 on average) were 25% off, and 100% had the right sign. So rev-vdW-DF2 missed our pass mark (0.2 eV and 25%, with differences under 50% off and 85% right in sign). Trends between faces are barely tested. No measured case had a halogen, a precursor or a large ligand, or was on Mo or a compound.", "A random 75 early fragments were searched again, about three times as hard and from another seed. In rev-vdW-DF2 that found a state over 0.1 eV lower (3% of a mean formation energy) in 6 of them, by at most 0.8 eV. The larger ones among them had had about 50 to 65 starts on PET-MAD, where later ones have 112."], "first_starts_that_became_something_else_on_PET-MAD": {"CH3C(CH3)NCH3*": 16}, "formation_energy_eV": {"reaction": "4 CH4(g) + NH3(g) → (CH3)3CN* + 5 H2(g)", "rev-vdW-DF2": 1.37, "r²SCAN+rVV10": 1.72, "optB88-vdW": 1.28, "RPBE": 3.39, "range": "2.11 eV, 109% of their mean size (0.44 eV without RPBE)", "signs": "agree"}, "in_rev-vdW-DF2": {"bonded": "N to 4 Mo", "bonds_to_the_slab_Å": {"N14–Mo(s)": [2.25, 2.26, 2.26, 2.34]}, "own_bonds_Å": {"C1–C5": 1.53, "C5–C6": 1.53, "C5–C10": 1.53, "C5–N14": 1.51}, "bader_charge_e": -0.93, "bader_charges_e": {"C1": 0.01, "C5": 0.32, "C6": -0.01, "C10": 0.0, "N14": -1.19}, "work_function_eV": {"clean": 4.15, "with_it": 3.69}, "d_band_centre_of_the_bonded_atoms_when_clean_eV": -0.3, "largest_move_of_a_slab_atom_Å": 0.17, "wavenumbers_cm-1": "44 79 85 175 189 209 252 306 310 352 368 467 495 538 745 858 892 898 924 1001 1008 1147 1199 1206 1338 1343 1371 1410 1418 1419 1441 1446 1447 2881 2894 2912 2965 2967 2978 2993 2997 3004", "structure_Å": "C1 0.00 0.00 2.95; H2 0.70 0.79 2.64; H3 0.40 -0.96 2.59; H4 -0.02 -0.04 4.05; C5 -1.41 0.26 2.40; C6 -2.35 -0.86 2.86; H7 -3.37 -0.70 2.47; H8 -2.42 -0.88 3.96; H9 -1.99 -1.85 2.52; C10 -1.92 1.61 2.91; H11 -2.01 1.60 4.01; H12 -2.93 1.83 2.50; H13 -1.25 2.43 2.62; N14 -1.36 0.28 0.89; Mo(s) -2.80 -1.14 -0.29; Mo(s) 0.01 1.64 -0.28; Mo(s) -2.77 1.64 -0.24; Mo(s) -0.01 -1.13 -0.24"}, "run_times": ["a search for a fragment's poses with the learned potential PET-MAD (122 atoms): 793 s on 16 vCPUs (AMD EPYC).", "relaxations with a learned potential, and not DFT (122 atoms): 24 s on one shared H100.", "rev-vdW-DF2 relaxation of a slab, 4 runs (108 to 122 atoms): 56 to 784 s each on 16 vCPUs (AMD EPYC, Intel Xeon).", "rev-vdW-DF2 single point on a slab, with a search for lower electronic states, 3 runs (108 to 122 atoms): 31 to 1,487 s each on 16 vCPUs (AMD EPYC, Intel Xeon).", "r²SCAN+rVV10 single point on a slab, with a search for lower electronic states, 2 runs (108 to 122 atoms): 227 to 328 s each on 16 vCPUs (AMD EPYC, Intel Xeon).", "optB88-vdW single point on a slab, with a search for lower electronic states, 2 runs (108 to 122 atoms): 95 to 122 s each on 16 vCPUs (Intel Xeon).", "RPBE single point on a slab, with a search for lower electronic states, 2 runs (108 to 122 atoms): 122 to 165 s each on 16 vCPUs (Intel Xeon).", "rev-vdW-DF2 force constants of an adsorbate by finite differences in the DFT code, 3 runs (122 atoms): 695 to 1,076 s each on 16 vCPUs (AMD EPYC, Intel Xeon)."]}